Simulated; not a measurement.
{"step": "CH3C(O)NCH* → CH3C(O)NC* + H*", "face": "Ru(0001)", "about": "Part of a network of reactions for the thermal atomic layer deposition of Ru on itself. The slab was cut from the crystal at rev-vdW-DF2's lattice (a = 2.711, c = 4.276 Å), and is 6.4 Å thick, with its lowest 50% of atoms held. In rev-vdW-DF2's tests of this slab with Cl, CO and an adatom, a finer k-mesh than the energies' moved an energy of adsorption by up to 0.01 eV (0.5%), a wider cell (where the site was the same) by 0.01 eV (0.6%), and more held layers by 0.07 eV (3.3%), where the percentages are of those energies' mean size.", "method": "Plane-wave PAW DFT in our DFT code. rev-vdW-DF2 made the structures and vibrations, from starts that learned potentials proposed, and r²SCAN+rVV10, optB88-vdW and RPBE are single points on those structures. optB88-vdW is close kin to rev-vdW-DF2, so their agreement shows little, and RPBE has no dispersion, so it binds large fragments too weakly. A star marks what is adsorbed. Each fragment is alone in its cell on a clean face, where a film that grows is crowded and rough. Energies are electronic, with no zero-point energy unless they say so. The slab is Ru64, with its lowest 32 atoms held, in a cell of 1.02 nm² by 25 Å, with a dipole correction. Its k-mesh is 2×2 shifted for structures and 3×3 shifted for energies, which are extrapolated from a Gaussian smearing of 0.2 eV. Each energy had a search for lower electronic states. rev-vdW-DF2's also tested for a magnet, and the other methods have spin only where it found one. Wavenumbers are with the slab held still, so by the reduced mass the stretch of a bond to one of its atoms is too low, by up to about half where that atom is much the lighter. Reactants and products are each at their lowest found, and apart, from runs that aren't among those timed here. Atoms count as bonded within 1.22 times the sum of their covalent radii plus 0.1 Å, and hollows of different stacking aren't told apart.", "search": "The learned potential PET-MAD began 18 scans and 40 guesses with the bonds half made, and refined the lowest, which it also tried at 24 other places. Another learned potential climbed from 32 copies of the lowest tops. DFT tried 3 of the lowest paths, and a lower one may exist. Moves between sites and conformers are taken to be faster than the step. One calculator jumped between all these structures, which is the likely cause of any warning on its trajectory's energy.", "known_errors": ["Against 15 barriers of small molecules on Ru, Rh, Ir and NiAl, derived from measurements (three are those of functionals that match molecular beams, one of them RPBE), the mean absolute error was 0.41 eV (46% of the mean size) in rev-vdW-DF2, 0.50 (55%) in r²SCAN+rVV10, 0.35 (39%) in optB88-vdW and 0.16 (18%) in RPBE. On average rev-vdW-DF2 put the 7 from the gas 0.56 eV (77%) too low, the 5 splittings on the surface 0.29 eV (31%) too low and the 3 recombinations 0.28 eV (22%) too high. In rev-vdW-DF2, 29 differences between them of over 0.2 eV (0.87 on average) were 58% off, and 86% had the right sign. So rev-vdW-DF2 missed our pass mark (0.2 eV and 25%, with differences under 50% off and 85% right in sign). RPBE met it. Trends between faces are barely tested. No measured case had a halogen, a precursor or a large ligand, or was on Mo or a silicide.", "A random 162 steps were searched again on PET-MAD alone, about three times as hard and from another seed. In rev-vdW-DF2 its top was over 0.1 eV lower (about 14% of a typical barrier) in 24, and that much higher in 11. Only 10 of the lower ones were converged saddles that lead to the products, and those were at most 0.5 eV lower.", "As a test of the program alone, VASP made r²SCAN+rVV10 single points on the same structures for 1099 steps of smaller fragments without spin. Its barriers differed from our DFT code's by a mean 0.004 eV (0.6% of their mean size), and by at most 0.03."], "outcome": "The top is a saddle that was converged on DFT's forces, with a negative curvature along its mode. DFT relaxations from its two sides gave the structures before and after it. Those could stop at 0.05 eV/Å, so either may be a shelf and no true minimum.", "top_above_the_reactants_eV": {"rev-vdW-DF2": 0.56, "r²SCAN+rVV10": 0.56, "optB88-vdW": 0.56, "RPBE": 0.38, "range": "0.18 eV, 35% of their mean size (0.00 eV without RPBE)"}, "reaction_energy_eV": {"rev-vdW-DF2": -0.27, "r²SCAN+rVV10": -0.36, "optB88-vdW": -0.25, "RPBE": -0.44, "range": "0.19 eV, 58% of their mean size (0.11 eV without RPBE)", "signs": "agree"}, "rates": {"about": "By transition-state theory, at kT/h over the highest in free energy of the top and the two sides, with no tunnelling, diffusion or count of equivalent paths. Where two fragments meet, a constant is per site, and is to be multiplied by both coverages. The adsorbate's atoms vibrate harmonically on a rigid slab, with imaginary modes and those under 50 cm⁻¹ raised to that, which understates the entropy of what is loosely bound.", "°C": [200, 300, 400], "forward": {"rev-vdW-DF2_zero_point_change_to_the_top_eV": -0.15, "rev-vdW-DF2_prefactor_over_the_top_at_300_°C_per_s": "2.4e+13", "log10_rate_constant_per_s": {"rev-vdW-DF2": [9.0, 9.8, 10.4], "r²SCAN+rVV10": [9.0, 9.8, 10.4], "optB88-vdW": [8.9, 9.8, 10.4], "RPBE": [10.8, 11.4, 11.7], "range": [1.9, 1.6, 1.3], "range_without_RPBE": [0.1, 0.0, 0.0]}}, "backward": {"rev-vdW-DF2_zero_point_change_to_the_top_eV": -0.03, "rev-vdW-DF2_prefactor_over_the_top_at_300_°C_per_s": "1.3e+13", "log10_rate_constant_per_s": {"rev-vdW-DF2": [4.5, 6.1, 7.2], "r²SCAN+rVV10": [3.6, 5.3, 6.5], "optB88-vdW": [4.7, 6.2, 7.3], "RPBE": [4.6, 6.1, 7.2], "range": [1.1, 0.9, 0.8], "range_without_RPBE": [1.1, 0.9, 0.8]}}}, "in_rev-vdW-DF2": {"apart": {"CH3C(O)NCH*": "C to 2 Ru; N to 2 Ru; O to 1 Ru", "CH3C(O)NC*": "C to 3 Ru; O to 1 Ru", "H*": "H to 3 Ru"}, "along_the_path": {"before": {"eV_against_the_top_on_the_structures_mesh": 0.0, "parting_C1–H2_Å": 1.29, "bonded": "C to 3 Ru; H to 1 Ru; O to 1 Ru"}, "top": {"eV_against_the_top_on_the_structures_mesh": 0.0, "parting_C1–H2_Å": 1.38, "bonded": "C to 3 Ru; H to 1 Ru; O to 1 Ru"}, "after": {"eV_against_the_top_on_the_structures_mesh": -0.72, "parting_C1–H2_Å": 3.25, "bonded": "C to 3 Ru; H to 3 Ru; O to 1 Ru"}}, "at_the_top": {"bonds_to_the_slab_Å": {"C1–Ru(s)": [2.09, 2.1, 2.13], "H2–Ru(s)": [1.7], "O9–Ru(s)": [2.05]}, "own_bonds_Å": {"C1–H2": 1.38, "C1–N3": 1.34, "N3–C4": 1.33, "C4–C5": 1.5, "C5–H6": 1.09, "C5–H7": 1.1, "C5–H8": 1.1, "C4–O9": 1.29}, "bader_charge_e": -0.76, "bader_charges_e": {"C1": 0.1, "H2": -0.02, "N3": -1.15, "C4": 1.26, "C5": 0.04, "H6": 0.04, "H7": 0.03, "H8": 0.03, "O9": -1.1}, "work_function_eV": {"clean": 5.3, "with_it": 4.86}, "d_band_centre_of_the_bonded_atoms_when_clean_eV": -1.46, "largest_move_of_a_slab_atom_Å": 0.1, "wavenumbers_cm-1": "170i 25 66 137 169 203 229 307 369 474 479 566 622 658 870 999 1010 1211 1307 1348 1368 1422 1431 1850 2953 3014 3070", "structure_Å": "C1 0.00 0.00 1.39; H2 1.16 -0.67 1.73; N3 -0.47 0.24 2.62; C4 -1.60 0.88 2.93; C5 -1.95 1.01 4.38; H6 -1.09 0.76 5.01; H7 -2.78 0.33 4.62; H8 -2.29 2.03 4.59; O9 -2.45 1.40 2.11; Ru(s) -1.32 -0.92 0.04; Ru(s) 1.45 -0.84 0.07; Ru(s) 0.13 1.59 0.04; Ru(s) -2.60 1.49 0.07"}}, "run_times": ["a search for a fragment's poses with the learned potential PET-MAD (73 atoms): 292 s on 16 vCPUs (AMD EPYC).", "a search for a step's saddles with the learned potential PET-MAD (73 atoms): 1,041 s on 16 vCPUs (AMD EPYC).", "rev-vdW-DF2 search for a saddle and its ends in our DFT code, with the learned potential PET-MAD choosing the steps, 2 runs (73 atoms): 664 to 697 s each on 16 vCPUs (AMD EPYC).", "rev-vdW-DF2 relaxation of a slab in our DFT code (64 atoms): 29 s on 16 vCPUs (AMD EPYC).", "rev-vdW-DF2 single point on a slab in our DFT code, with a search for lower electronic states, 3 runs (64 to 73 atoms): 18 to 400 s each on 16 vCPUs (AMD EPYC).", "r²SCAN+rVV10 single point on a slab in our DFT code, with a search for lower electronic states, 2 runs (64 to 73 atoms): 115 to 271 s each on 16 vCPUs (AMD EPYC).", "optB88-vdW single point on a slab in our DFT code, with a search for lower electronic states, 2 runs (64 to 73 atoms): 35 to 79 s each on 16 vCPUs (AMD EPYC).", "RPBE single point on a slab in our DFT code, with a search for lower electronic states, 2 runs (64 to 73 atoms): 31 to 63 s each on 16 vCPUs (AMD EPYC).", "searches for saddles and their ends with a learned potential, and not DFT (73 atoms): 14 s on one shared H100.", "rev-vdW-DF2 force constants of an adsorbate by finite differences in our DFT code, 2 runs (73 atoms): 626 to 673 s each on 16 vCPUs (AMD EPYC)."]}